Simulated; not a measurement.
{"formula": "GaVO3", "space_group": "P6_3/mmc", "property": "magnetic ground state among collinear orders", "method": {"name": "r²SCAN+U (U = 1 eV on V)", "program": "dft", "known_error": "On oxides and halides with a U in our tests, it told rightly whether a magnet has a net moment or is an antiferromagnet in 158 of 184, missed measured ordered moments by 0.3 μB on average, and gave an order to 10 of 11 that really have none. Its competing phases and elements may have used one too. Put on one zero, their energies agreed within 0.13 meV per atom in nine of ten, but about one magnetic run in fifty ended in another state."}, "notes": ["The moments are spins alone, and a site's is that within a sphere whose radius is about 0.4 of its atom's shortest bond.", "In our tests on oxides, the gap in r²SCAN with a U missed measured ones by 0.5 eV on average, and was about as often too wide as too narrow."], "caution": "Some of these results are doubtful; see the notes after them.", "values": {"magnetic_order": "ferromagnetic", "kind_of_order_is_decided_in_this_method": false, "net_moment_μB_per_formula_unit": 2.0, "magnetisation_T": 0.45, "site_moments_μB": {"V": 1.62}, "list_of_orders": [{"order": "parallel spins", "energy_meV_per_magnetic_atom": 0}, {"order": "spins opposed in none of the V–V pairs at 3.21 Å and half at 5.81 Å", "energy_meV_per_magnetic_atom": 0.1}, {"order": "spins opposed in none of the V–V pairs at 3.21 Å and all at 5.81 Å", "energy_meV_per_magnetic_atom": 0.1}, {"order": "spins opposed in 1/3 of the V–V pairs at 3.21 Å and none at 5.81 Å", "energy_meV_per_magnetic_atom": 1.8}]}, "structure": {"cell": {"a": 3.212, "c": 11.615}, "sites": [["Ga", "2c", "1/3", "2/3", 0.25], ["V", "2a", 0, 0, 0], ["O", "2b", 0, 0, 0.25], ["O", "4f", "1/3", "2/3", 0.0805]], "relaxed_in": "r²SCAN+U (U = 1 eV on V)", "starting_structure": "a calculated one from the Alexandria database"}, "ground_state": {"method": "r²SCAN+U", "program": "dft", "energy_above_hull_meV_per_atom": 63}, "notes_on_the_results": {"notes": ["By their coarse meshes of k-points, the list's energies can be several meV off.", "In a separate calculation of its elastic constants at 0 K, a strain lowered the structure's energy, so it came out mechanically unstable. These values are for it undistorted.", "The crystal lies 63 meV per atom above another structure of this formula, one from our own calculations in space group C2/c.", "The magnetic order is undecided, since the lowest states are too close to rank with confidence. One of them has opposed spins and no net moment, and the values are for another.", "This is the lowest state found from nine collinear starts. The list's distances and energies, per V, are from rougher runs with fewer k-points, on the structure relaxed from parallel spins. With the full k-points, and relaxed only where that promised a gain, the best other state of short period lies 0.1 meV per V higher. An order that turns over less often, as with two layers up and two down, lies closer to parallel spins, at +0.1 meV per V with the full k-points, but isn't counted as the best other state. The gap depends on the order: in r²SCAN+U and on the same k-points, another state, with opposed spins and no net moment, has a gap that is 0.09 eV wider. In the rougher runs, an opposed order at +1.8 meV per V has a gap in r²SCAN+U that is 0.25 eV wider than parallel spins'. The list leaves out further states, from +4.2 up.", "The electrons with a U may settle in several states, and this is the lowest that a search found in this cell."]}}